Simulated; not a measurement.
{"series": "dissociative adsorption, as the strain changes (reaction: AsH₃(g) → AsH₂* + H*; crystal: Si₀.₅Ge₀.₅; face: (001)-2×1; cover of the other sites: none; at the two atoms of one dimer (bare Si and bare Si))", "what_changes": "the strain", "about": "These values are gathered from the members' own records, and the series may have further members that aren't given here. A pair of members is compared in the methods that have both. The methods disagree on it if two put it in opposite orders, each by more than any stated margin, and it's otherwise too close to tell if one is within that margin. Signs are counted likewise. A percentage is null where the mean size is within the margin. Agreement between methods doesn't show that they're right.", "quantities": [{"quantity": "the barrier from the lowest earlier minimum on the surface to the saddle, in eV", "methods_and_checks": ["Plane-wave PAW DFT on slabs in the DFT code, with no zero-point terms. A learned potential proposed the structures, r²SCAN+rVV10 converged them, and any other method is a single point on those. This sort of step missed our check against measurements. Against 3 measured activation energies of hydrides' and HCl's sticking on Si(001) and Ge(001), with zero-point terms added and the lowest of our mechanisms for each, r²SCAN+rVV10 was off by 0.33 eV on average (98% of their mean size), and too low in each. On the same structures the error was 0.26 eV (77%) in HSE06-D3(BJ), 0.21 eV (62%) in rev-vdW-DF2, 0.19 eV (57%) in RPBE. An apparent activation energy of sticking is only a rough measure of the saddle's energy from the gas. RPBE has no dispersion term, so can put a state that dispersion binds, as it does a large adsorbed molecule, far too high. The methods' agreement is therefore also counted without it."], "members": [{"member": "that of growth on Si", "r²SCAN+rVV10": 0.74, "HSE06-D3(BJ)": 0.82, "rev-vdW-DF2": 0.73, "RPBE": 0.69}, {"member": "none", "r²SCAN+rVV10": 0.71, "HSE06-D3(BJ)": 0.78, "rev-vdW-DF2": 0.7, "RPBE": 0.66}], "agreement": {"margin": 0.03, "all methods but RPBE": {"on_each_member's_sign": {"agree": 2, "disagree": 0}, "on_each_pair's_order": {"agree": 0, "disagree": 0, "too_close_to_tell": 1}}, "all methods": {"on_each_member's_sign": {"agree": 2, "disagree": 0}, "on_each_pair's_order": {"agree": 0, "disagree": 0, "too_close_to_tell": 1}}, "HSE06-D3(BJ) against r²SCAN+rVV10": {"on_each_member's_sign": {"agree": 2, "disagree": 0}, "on_each_pair's_order": {"agree": 0, "disagree": 0, "too_close_to_tell": 1}, "mean_difference": 0.075, "mean_absolute_difference_as_percent_of_the_mean_size": 10.3, "mean_absolute_difference_in_changes_between_members_as_percent_of_their_mean_size": 33.3}, "rev-vdW-DF2 against r²SCAN+rVV10": {"on_each_member's_sign": {"agree": 2, "disagree": 0}, "on_each_pair's_order": {"agree": 0, "disagree": 0, "too_close_to_tell": 1}, "mean_difference": -0.01, "mean_absolute_difference_as_percent_of_the_mean_size": 1.4, "mean_absolute_difference_in_changes_between_members_as_percent_of_their_mean_size": 0.0}, "RPBE against r²SCAN+rVV10": {"on_each_member's_sign": {"agree": 2, "disagree": 0}, "on_each_pair's_order": {"agree": 0, "disagree": 0, "too_close_to_tell": 1}, "mean_difference": -0.05, "mean_absolute_difference_as_percent_of_the_mean_size": 6.9, "mean_absolute_difference_in_changes_between_members_as_percent_of_their_mean_size": 0.0}}}, {"quantity": "the largest rise on the whole way from the reactants to the products, any desorption included, in eV", "methods_and_checks": ["Plane-wave PAW DFT on slabs in the DFT code, with no zero-point terms. A learned potential proposed the structures, r²SCAN+rVV10 converged them, and any other method is a single point on those. This sort of step missed our check against measurements. Against 3 measured activation energies of hydrides' and HCl's sticking on Si(001) and Ge(001), with zero-point terms added and the lowest of our mechanisms for each, r²SCAN+rVV10 was off by 0.33 eV on average (98% of their mean size), and too low in each. On the same structures the error was 0.26 eV (77%) in HSE06-D3(BJ), 0.21 eV (62%) in rev-vdW-DF2, 0.19 eV (57%) in RPBE. An apparent activation energy of sticking is only a rough measure of the saddle's energy from the gas. RPBE has no dispersion term, so can put a state that dispersion binds, as it does a large adsorbed molecule, far too high. The methods' agreement is therefore also counted without it."], "members": [{"member": "that of growth on Si", "r²SCAN+rVV10": 0.74, "HSE06-D3(BJ)": 0.82, "rev-vdW-DF2": 0.73, "RPBE": 0.69}, {"member": "none", "r²SCAN+rVV10": 0.71, "HSE06-D3(BJ)": 0.78, "rev-vdW-DF2": 0.7, "RPBE": 0.66}], "agreement": {"margin": 0.03, "all methods but RPBE": {"on_each_member's_sign": {"agree": 2, "disagree": 0}, "on_each_pair's_order": {"agree": 0, "disagree": 0, "too_close_to_tell": 1}}, "all methods": {"on_each_member's_sign": {"agree": 2, "disagree": 0}, "on_each_pair's_order": {"agree": 0, "disagree": 0, "too_close_to_tell": 1}}, "HSE06-D3(BJ) against r²SCAN+rVV10": {"on_each_member's_sign": {"agree": 2, "disagree": 0}, "on_each_pair's_order": {"agree": 0, "disagree": 0, "too_close_to_tell": 1}, "mean_difference": 0.075, "mean_absolute_difference_as_percent_of_the_mean_size": 10.3, "mean_absolute_difference_in_changes_between_members_as_percent_of_their_mean_size": 33.3}, "rev-vdW-DF2 against r²SCAN+rVV10": {"on_each_member's_sign": {"agree": 2, "disagree": 0}, "on_each_pair's_order": {"agree": 0, "disagree": 0, "too_close_to_tell": 1}, "mean_difference": -0.01, "mean_absolute_difference_as_percent_of_the_mean_size": 1.4, "mean_absolute_difference_in_changes_between_members_as_percent_of_their_mean_size": 0.0}, "RPBE against r²SCAN+rVV10": {"on_each_member's_sign": {"agree": 2, "disagree": 0}, "on_each_pair's_order": {"agree": 0, "disagree": 0, "too_close_to_tell": 1}, "mean_difference": -0.05, "mean_absolute_difference_as_percent_of_the_mean_size": 6.9, "mean_absolute_difference_in_changes_between_members_as_percent_of_their_mean_size": 0.0}}}, {"quantity": "the saddle's energy from the gas, in eV", "methods_and_checks": ["Plane-wave PAW DFT on slabs in the DFT code, with no zero-point terms. A learned potential proposed the structures, r²SCAN+rVV10 converged them, and any other method is a single point on those. This sort of step missed our check against measurements. Against 3 measured activation energies of hydrides' and HCl's sticking on Si(001) and Ge(001), with zero-point terms added and the lowest of our mechanisms for each, r²SCAN+rVV10 was off by 0.33 eV on average (98% of their mean size), and too low in each. On the same structures the error was 0.26 eV (77%) in HSE06-D3(BJ), 0.21 eV (62%) in rev-vdW-DF2, 0.19 eV (57%) in RPBE. An apparent activation energy of sticking is only a rough measure of the saddle's energy from the gas. RPBE has no dispersion term, so can put a state that dispersion binds, as it does a large adsorbed molecule, far too high. The methods' agreement is therefore also counted without it."], "members": [{"member": "that of growth on Si", "r²SCAN+rVV10": -0.34, "HSE06-D3(BJ)": -0.45, "rev-vdW-DF2": -0.16, "RPBE": 0.25}, {"member": "none", "r²SCAN+rVV10": -0.37, "HSE06-D3(BJ)": -0.47, "rev-vdW-DF2": -0.19, "RPBE": 0.2}], "agreement": {"margin": 0.03, "all methods but RPBE": {"on_each_member's_sign": {"agree": 2, "disagree": 0}, "on_each_pair's_order": {"agree": 0, "disagree": 0, "too_close_to_tell": 1}}, "all methods": {"on_each_member's_sign": {"agree": 0, "disagree": 2}, "on_each_pair's_order": {"agree": 0, "disagree": 0, "too_close_to_tell": 1}}, "HSE06-D3(BJ) against r²SCAN+rVV10": {"on_each_member's_sign": {"agree": 2, "disagree": 0}, "on_each_pair's_order": {"agree": 0, "disagree": 0, "too_close_to_tell": 1}, "mean_difference": -0.105, "mean_absolute_difference_as_percent_of_the_mean_size": 29.6, "mean_absolute_difference_in_changes_between_members_as_percent_of_their_mean_size": null}, "rev-vdW-DF2 against r²SCAN+rVV10": {"on_each_member's_sign": {"agree": 2, "disagree": 0}, "on_each_pair's_order": {"agree": 0, "disagree": 0, "too_close_to_tell": 1}, "mean_difference": 0.18, "mean_absolute_difference_as_percent_of_the_mean_size": 50.7, "mean_absolute_difference_in_changes_between_members_as_percent_of_their_mean_size": null}, "RPBE against r²SCAN+rVV10": {"on_each_member's_sign": {"agree": 0, "disagree": 2}, "on_each_pair's_order": {"agree": 0, "disagree": 0, "too_close_to_tell": 1}, "mean_difference": 0.58, "mean_absolute_difference_as_percent_of_the_mean_size": 163.4, "mean_absolute_difference_in_changes_between_members_as_percent_of_their_mean_size": null}}}, {"quantity": "the adsorption energy, in eV", "methods_and_checks": ["Plane-wave PAW DFT on slabs in the DFT code, with no zero-point terms. A learned potential proposed the structures, r²SCAN+rVV10 converged them, and any other method is a single point on those. This sort of step missed our check against measurements. Against 3 measured activation energies of hydrides' and HCl's sticking on Si(001) and Ge(001), with zero-point terms added and the lowest of our mechanisms for each, r²SCAN+rVV10 was off by 0.33 eV on average (98% of their mean size), and too low in each. On the same structures the error was 0.26 eV (77%) in HSE06-D3(BJ), 0.21 eV (62%) in rev-vdW-DF2, 0.19 eV (57%) in RPBE. An apparent activation energy of sticking is only a rough measure of the saddle's energy from the gas. RPBE has no dispersion term, so can put a state that dispersion binds, as it does a large adsorbed molecule, far too high. The methods' agreement is therefore also counted without it."], "members": [{"member": "that of growth on Si", "r²SCAN+rVV10": -1.08, "HSE06-D3(BJ)": -1.27, "rev-vdW-DF2": -0.89, "RPBE": -0.43}, {"member": "none", "r²SCAN+rVV10": -1.08, "HSE06-D3(BJ)": -1.25, "rev-vdW-DF2": -0.89, "RPBE": -0.45}], "agreement": {"margin": 0.03, "all methods but RPBE": {"on_each_member's_sign": {"agree": 2, "disagree": 0}, "on_each_pair's_order": {"agree": 0, "disagree": 0, "too_close_to_tell": 1}}, "all methods": {"on_each_member's_sign": {"agree": 2, "disagree": 0}, "on_each_pair's_order": {"agree": 0, "disagree": 0, "too_close_to_tell": 1}}, "HSE06-D3(BJ) against r²SCAN+rVV10": {"on_each_member's_sign": {"agree": 2, "disagree": 0}, "on_each_pair's_order": {"agree": 0, "disagree": 0, "too_close_to_tell": 1}, "mean_difference": -0.18, "mean_absolute_difference_as_percent_of_the_mean_size": 16.7, "mean_absolute_difference_in_changes_between_members_as_percent_of_their_mean_size": null}, "rev-vdW-DF2 against r²SCAN+rVV10": {"on_each_member's_sign": {"agree": 2, "disagree": 0}, "on_each_pair's_order": {"agree": 0, "disagree": 0, "too_close_to_tell": 1}, "mean_difference": 0.19, "mean_absolute_difference_as_percent_of_the_mean_size": 17.6, "mean_absolute_difference_in_changes_between_members_as_percent_of_their_mean_size": null}, "RPBE against r²SCAN+rVV10": {"on_each_member's_sign": {"agree": 2, "disagree": 0}, "on_each_pair's_order": {"agree": 0, "disagree": 0, "too_close_to_tell": 1}, "mean_difference": 0.64, "mean_absolute_difference_as_percent_of_the_mean_size": 59.3, "mean_absolute_difference_in_changes_between_members_as_percent_of_their_mean_size": null}}}, {"quantity": "the reaction energy, in eV", "methods_and_checks": ["Plane-wave PAW DFT on slabs in the DFT code, with no zero-point terms. A learned potential proposed the structures, r²SCAN+rVV10 converged them, and any other method is a single point on those. This sort of step missed our check against measurements. Against 3 measured activation energies of hydrides' and HCl's sticking on Si(001) and Ge(001), with zero-point terms added and the lowest of our mechanisms for each, r²SCAN+rVV10 was off by 0.33 eV on average (98% of their mean size), and too low in each. On the same structures the error was 0.26 eV (77%) in HSE06-D3(BJ), 0.21 eV (62%) in rev-vdW-DF2, 0.19 eV (57%) in RPBE. An apparent activation energy of sticking is only a rough measure of the saddle's energy from the gas. RPBE has no dispersion term, so can put a state that dispersion binds, as it does a large adsorbed molecule, far too high. The methods' agreement is therefore also counted without it."], "members": [{"member": "that of growth on Si", "r²SCAN+rVV10": -2.44, "HSE06-D3(BJ)": -2.5, "rev-vdW-DF2": -2.14, "RPBE": -1.73}, {"member": "none", "r²SCAN+rVV10": -2.46, "HSE06-D3(BJ)": -2.52, "rev-vdW-DF2": -2.17, "RPBE": -1.77}], "agreement": {"margin": 0.03, "all methods but RPBE": {"on_each_member's_sign": {"agree": 2, "disagree": 0}, "on_each_pair's_order": {"agree": 0, "disagree": 0, "too_close_to_tell": 1}}, "all methods": {"on_each_member's_sign": {"agree": 2, "disagree": 0}, "on_each_pair's_order": {"agree": 0, "disagree": 0, "too_close_to_tell": 1}}, "HSE06-D3(BJ) against r²SCAN+rVV10": {"on_each_member's_sign": {"agree": 2, "disagree": 0}, "on_each_pair's_order": {"agree": 0, "disagree": 0, "too_close_to_tell": 1}, "mean_difference": -0.06, "mean_absolute_difference_as_percent_of_the_mean_size": 2.4, "mean_absolute_difference_in_changes_between_members_as_percent_of_their_mean_size": null}, "rev-vdW-DF2 against r²SCAN+rVV10": {"on_each_member's_sign": {"agree": 2, "disagree": 0}, "on_each_pair's_order": {"agree": 0, "disagree": 0, "too_close_to_tell": 1}, "mean_difference": 0.295, "mean_absolute_difference_as_percent_of_the_mean_size": 12.0, "mean_absolute_difference_in_changes_between_members_as_percent_of_their_mean_size": null}, "RPBE against r²SCAN+rVV10": {"on_each_member's_sign": {"agree": 2, "disagree": 0}, "on_each_pair's_order": {"agree": 0, "disagree": 0, "too_close_to_tell": 1}, "mean_difference": 0.7, "mean_absolute_difference_as_percent_of_the_mean_size": 28.6, "mean_absolute_difference_in_changes_between_members_as_percent_of_their_mean_size": null}}}]}